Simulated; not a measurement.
{"formula": "ZnS", "space_group": "P3m1", "property": "orbital make-up of the electronic states", "method": {"name": "r²SCAN, with Löwdin's projections of the states", "program": "our DFT code", "known_error": "In our tests on 61 crystals, our DFT code and VASP agreed within 0.05 eV on a centre and 1 point on a share nine times in ten, but another choice of orbitals often changes a share by 10 to 60% of itself, and typically moves a centre by 0.1 eV, or by 0.3 for an early metal's d and 0.7 for a metal's p."}, "notes": ["Our DFT code projects the states on free atoms' orbitals, made orthogonal by Löwdin's method, and our own script averages over energy, so counts and shares are approximate.", "A shell's centre is the mean energy of the middle 80% of its filled states, over all its element's atoms, and its marks are the means around their 10% and 90% points. Its count includes its share of the bonds, so a formally empty shell has one too.", "In our tests against measurement (in arXiv:1505.05245 and arXiv:2007.11150), r²SCAN put the d states of Zn and Cd 1.6 to 3.2 eV too high.", "Energies are from the valence-band top, and states are counted down to −17 eV. A shell may have gaps between its marks, so its centre is a mean and needn't be a level. Weight in a distant band can pull a mark far out, and the centre too.", "The shares of the highest filled and the lowest empty state are means over any states that are degenerate with them. Those within 0.3 eV can differ, since a flatter band nearby can outweigh that state.", "The remaining notes are on the crystal's structure and ground state.", "The gap in r²SCAN is typically 20 to 30% too narrow, by our tests."], "caution": "Some of these results are doubtful; see the notes after them.", "values": {"filled_shells": {"Zn 3d": {"electrons_per_atom": 10.0, "centre_eV": -6.13, "lower_mark_eV": -6.5, "upper_mark_eV": -5.2}, "S 3p": {"electrons_per_atom": 5.2, "centre_eV": -2.63, "lower_mark_eV": -5.8, "upper_mark_eV": -0.9}}, "shares_within_0.3_eV_of_the_valence_band_top_percent": {"S 3p": 88, "Zn 3d": 10, "the rest": 2}, "shares_within_0.3_eV_of_the_conduction_band_bottom_percent": {"S 3p": 5, "the rest": 95}, "shares_of_the_highest_filled_state_percent": {"S 3p": 89, "Zn 3d": 10, "the rest": 1}, "shares_of_the_lowest_empty_state_percent": {"the rest": 100}}, "structure": {"cell": {"a": 3.809, "c": 43.621}, "sites": [["Zn", "1a", 0, 0, 0], ["Zn", "1a", 0, 0, 0.143], ["Zn", "1a", 0, 0, 0.286], ["Zn", "1a", 0, 0, 0.5715], ["Zn", "1a", 0, 0, 0.7145], ["Zn", "1b", "1/3", "2/3", 0.0714], ["Zn", "1b", "1/3", "2/3", 0.2145], ["Zn", "1b", "1/3", "2/3", 0.4288], ["Zn", "1b", "1/3", "2/3", 0.643], ["Zn", "1b", "1/3", "2/3", 0.8572], ["Zn", "1c", "2/3", "1/3", 0.3573], ["Zn", "1c", "2/3", "1/3", 0.5002], ["Zn", "1c", "2/3", "1/3", 0.7858], ["Zn", "1c", "2/3", "1/3", 0.9287], ["S", "1a", 0, 0, 0.0535], ["S", "1a", 0, 0, 0.1966], ["S", "1a", 0, 0, 0.3395], ["S", "1a", 0, 0, 0.625], ["S", "1a", 0, 0, 0.7679], ["S", "1b", "1/3", "2/3", 0.125], ["S", "1b", "1/3", "2/3", 0.2681], ["S", "1b", "1/3", "2/3", 0.4824], ["S", "1b", "1/3", "2/3", 0.6966], ["S", "1b", "1/3", "2/3", 0.9108], ["S", "1c", "2/3", "1/3", 0.4108], ["S", "1c", "2/3", "1/3", 0.5537], ["S", "1c", "2/3", "1/3", 0.8393], ["S", "1c", "2/3", "1/3", 0.9822]], "relaxed_in": "r²SCAN", "starting_structure": "a calculated one from the Materials Project"}, "ground_state": {"method": "r²SCAN", "program": "our DFT code", "energy_above_hull_meV_per_atom": 0, "magnetic_order": "none"}, "notes_on_the_results": {"notes": ["The rest of the states lies in shells that aren't named, such as most elements' outer s, or in no orbital, as between the atoms. At the conduction-band bottom it is so large that the named shells are a poor description. Most metals' empty p shells aren't projected on, so their neighbours' counts and shares take in part of that weight."]}, "run_times": {"this_property": ["Our DFT code, r²SCAN single point with density of states (28 atoms, 192 k-points, 867-point k-mesh for the density of states): 1.9 min on 16 vCPUs (AMD EPYC)."]}}